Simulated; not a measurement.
{"step": "Ru(CH3)Cp(CO)2* + H* → Ru(CH3)(CO)2* + CpH*", "abbreviations": {"CpH": "cyclopentadiene, C5H6", "Cp": "cyclopentadienyl, C5H5"}, "face": "Ru(0001)", "about": "Part of a network of reactions for the thermal atomic layer deposition of Ru on itself. The slab was cut from the crystal at rev-vdW-DF2's lattice (a = 2.711, c = 4.276 Å), and is 6.4 Å thick, with its lowest 50% of atoms held. In rev-vdW-DF2's tests of this slab with Cl, CO and an adatom, a finer k-mesh than the energies' moved an energy of adsorption by up to 0.01 eV (0.5%), a wider cell (where the site was the same) by 0.01 eV (0.6%), and more held layers by 0.07 eV (3.3%), where the percentages are of those energies' mean size.", "method": "Plane-wave PAW DFT in our DFT code. rev-vdW-DF2 made the structures and vibrations, from starts that learned potentials proposed, and r²SCAN+rVV10, optB88-vdW and RPBE are single points on those structures. optB88-vdW is close kin to rev-vdW-DF2, so their agreement shows little, and RPBE has no dispersion, so it binds large fragments too weakly. A star marks what is adsorbed. Each fragment is alone in its cell on a clean face, where a film that grows is crowded and rough. Energies are electronic, with no zero-point energy unless they say so. The slab is Ru100, with its lowest 50 atoms held, in a cell of 1.59 nm² by 25 Å, with a dipole correction. Its k-mesh is 2×2 shifted for structures and 3×3 shifted for energies, which are extrapolated from a Gaussian smearing of 0.2 eV. Each energy had a search for lower electronic states. rev-vdW-DF2's also tested for a magnet, and the other methods have spin only where it found one. Wavenumbers are with the slab held still, so by the reduced mass the stretch of a bond to one of its atoms is too low, by up to about half where that atom is much the lighter. Reactants and products are each at their lowest found, and apart, from runs that aren't among those timed here. For a metal complex that any cycle doses, a whole silane, H2, O2, O3 and N2O, that is only among the forms in which it lands from the gas. Atoms count as bonded within 1.22 times the sum of their covalent radii plus 0.1 Å, and hollows of different stacking aren't told apart.", "search": "The learned potential PET-MAD began 64 scans, and refined the lowest. Another learned potential climbed from 32 copies of the lowest tops. DFT tried 2 of the lowest paths, and a lower one may exist. Moves between sites and conformers are taken to be faster than the step. One calculator jumped between all these structures, which is the likely cause of any warning on its trajectory's energy.", "known_errors": ["Against 15 barriers of small molecules on Ru, Rh, Ir and NiAl, derived from measurements (three are those of functionals that match molecular beams, one of them RPBE), the mean absolute error was 0.41 eV (46% of the mean size) in rev-vdW-DF2, 0.50 (55%) in r²SCAN+rVV10, 0.35 (39%) in optB88-vdW and 0.16 (18%) in RPBE. On average rev-vdW-DF2 put the 7 from the gas 0.56 eV (77%) too low, the 5 splittings on the surface 0.29 eV (31%) too low and the 3 recombinations 0.28 eV (22%) too high. In rev-vdW-DF2, 29 differences between them of over 0.2 eV (0.87 on average) were 58% off, and 86% had the right sign. So rev-vdW-DF2 missed our pass mark (0.2 eV and 25%, with differences under 50% off and 85% right in sign). RPBE met it. Trends between faces are barely tested. No measured case had a halogen, a precursor or a large ligand, or was on Mo or a silicide.", "In all 26 whole reactions that were checked against tabulated enthalpies (of metal halides, carbonyls and RuO₄), all four methods put the way from the gaseous precursor to the film too far uphill, by a mean 1.6 to 1.9 eV a molecule (47% to 57% of the mean size). Their spread doesn't show this error, and how it's shared among the steps is unknown.", "A random 162 steps were searched again on PET-MAD alone, about three times as hard and from another seed. In rev-vdW-DF2 its top was over 0.1 eV lower (about 14% of a typical barrier) in 24, and that much higher in 11. Only 10 of the lower ones were converged saddles that lead to the products, and those were at most 0.5 eV lower.", "As a test of the program alone, VASP made r²SCAN+rVV10 single points on the same structures for 1099 steps of smaller fragments without spin. Its barriers differed from our DFT code's by a mean 0.004 eV (0.6% of their mean size), and by at most 0.03."], "outcome": "On the lowest proposed path DFT couldn't converge this step's saddle, so the barrier is only an estimate, which may be too high or too low. The top is no stationary point: DFT relaxed it with its reacting coordinates held where PET-MAD's path was highest, and with springs on any other bond within the adsorbate that was about to part. ", "reaction_energy_eV": {"rev-vdW-DF2": -0.3, "r²SCAN+rVV10": -0.33, "optB88-vdW": -0.28, "RPBE": -0.21, "range": "0.12 eV, 43% of their mean size (0.05 eV without RPBE)", "signs": "agree"}, "in_rev-vdW-DF2": {"apart": {"Ru(CH3)Cp(CO)2*": "Ru to 3 Ru; C to 3 Ru (×2); O to 1 Ru (×2)", "H*": "H to 3 Ru", "Ru(CH3)(CO)2*": "Ru to 3 Ru; C to 2 Ru; O to 1 Ru; C to 3 Ru", "CpH*": "C to 1 Ru (×4); H to 1 Ru"}, "at_the_top": {"bonds_to_the_slab_Å": {"Ru1–Ru(s)": [2.48, 2.58, 2.91], "C6–Ru(s)": [2.24, 2.27], "H7–Ru(s)": [1.89], "C14–Ru(s)": [2.24], "C16–Ru(s)": [2.03, 2.37, 2.39], "O17–Ru(s)": [2.3], "C18–Ru(s)": [2.1, 2.17, 2.39], "O19–Ru(s)": [2.3]}, "own_bonds_Å": {"Ru1–C2": 2.06, "C6–H7": 1.17, "C6–C8": 1.54, "C8–C10": 1.5, "C10–C12": 1.36, "C6–C14": 1.46, "C12–C14": 1.46, "Ru1–C16": 2.02, "C16–O17": 1.24, "Ru1–C18": 2.07, "C18–O19": 1.25}, "bader_charge_e": -1.17, "bader_charges_e": {"Ru1": 0.51, "C2": -0.23, "C6": -0.24, "C8": 0.01, "C10": -0.04, "C12": -0.03, "C14": -0.12, "C16": 0.48, "O17": -1.07, "C18": 0.38, "O19": -1.07}, "work_function_eV": {"clean": 5.29, "with_it": 4.66}, "d_band_centre_of_the_bonded_atoms_when_clean_eV": -1.46, "largest_move_of_a_slab_atom_Å": 0.15, "wavenumbers_cm-1": "20 59 66 75 91 118 129 139 150 154 170 182 186 210 236 252 305 331 333 353 377 409 483 506 518 558 671 691 711 776 812 833 865 908 910 955 1024 1078 1096 1115 1128 1201 1235 1320 1327 1335 1349 1388 1407 1461 1527 2251 2825 2885 2922 2934 2978 3054 3105 3125"}}, "notes": ["Whatever has over nine atoms other than H is in a wider cell than the rest. Each energy is taken against its own cell's clean slab."], "doubts": ["Some of these results are doubtful; see the notes after them."], "notes_on_the_results": {"doubts": ["Ru(CH3)(CO)2* has a ligand that touches its Ru only by another atom than the usual C, which is 2.61 Å away."]}, "run_times": ["a search for a fragment's poses with the learned potential PET-MAD (119 atoms): 1,992 s on 16 vCPUs (Intel Xeon).", "a search for a step's saddles with the learned potential PET-MAD (120 atoms): 6,271 s on 16 vCPUs (Intel Xeon).", "rev-vdW-DF2 search for a saddle and its ends in our DFT code, with the learned potential PET-MAD choosing the steps (120 atoms): 17,634 s on 16 vCPUs (Intel Xeon).", "rev-vdW-DF2 relaxation of a slab in our DFT code (100 atoms): 82 s on 16 vCPUs (AMD EPYC).", "rev-vdW-DF2 single point on a slab in our DFT code, with a search for lower electronic states, 3 runs (100 to 120 atoms): 47 to 2,152 s each on 16 vCPUs (AMD EPYC, Intel Xeon).", "r²SCAN+rVV10 single point on a slab in our DFT code, with a search for lower electronic states, 2 runs (100 to 120 atoms): 266 to 989 s each on 16 vCPUs (AMD EPYC, Intel Xeon).", "optB88-vdW single point on a slab in our DFT code, with a search for lower electronic states, 2 runs (100 to 120 atoms): 78 to 109 s each on 16 vCPUs (AMD EPYC).", "RPBE single point on a slab in our DFT code, with a search for lower electronic states, 2 runs (100 to 120 atoms): 54 to 129 s each on 16 vCPUs (AMD EPYC).", "searches for saddles and their ends with a learned potential, and not DFT (120 atoms): 35 s on one shared H100.", "rev-vdW-DF2 force constants of an adsorbate by finite differences in our DFT code, 4 runs (120 atoms): 1,338 to 3,377 s each on 16 vCPUs (AMD EPYC, Intel Xeon)."]}